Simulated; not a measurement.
{"formula": "Y3Ru3Ga", "space_group": "Cmcm", "property": "plasma frequency and Fermi velocity", "method": {"name": "r²SCAN", "program": "The DFT code and BoltzTraP2 26.3.1", "known_error": "In our tests on 28 metals, its plasma frequencies missed the measured ones by 13% in the median and were mostly too high, most of all in the magnets Fe and FeSn, at 1.7 and 2.6 times the measured."}, "notes": ["BoltzTraP2 interpolated the bands from 2320 irreducible k-points. The sums over the Fermi surface are at 300 K, without spin–orbit coupling. The plasma frequency is Drude's, unscreened. All electrons are taken to have one mean free path λ, which isn't calculated. Correlations that make electrons heavier are left out."], "values": {"plasma_frequency_eV": 2.67, "rms_fermi_velocity_1e5_m_per_s": 3.14, "resistivity_times_mean_free_path_1e-16_ohm_m2": 23.2, "lowest_plasma_frequency_eV": 2.41, "highest_plasma_frequency_eV": 2.88, "resistivity_times_mean_free_path_along_best_axis_1e-16_ohm_m2": 17.8, "resistivity_times_mean_free_path_along_worst_axis_1e-16_ohm_m2": 29.4}, "structure": {"cell": {"a": 4.216, "b": 10.301, "c": 13.307}, "sites": [["Y", "4c", 0, 0.0077, 0.25], ["Y", "8f", 0, 0.2973, 0.1046], ["Ru", "4c", 0, 0.7102, 0.25], ["Ru", "8f", 0, 0.4152, 0.594], ["Ga", "4a", 0, 0, 0]], "relaxed_in": "r²SCAN", "starting_structure": "a calculated one from the Alexandria database"}, "ground_state": {"method": "r²SCAN", "program": "dft", "energy_above_hull_meV_per_atom": 15, "magnetic_order": "none"}, "notes_on_the_results": {"notes": ["The plasma frequency is 2.88 eV along c, 2.69 along a and 2.41 along b, with a root mean square of 2.67. On their own k-mesh, these sums have 0.57 states per eV and atom at the Fermi level.", "The resistivity times λ is 17.8 × 10⁻¹⁶ Ω m² along c, 25.7 along a and 29.4 along b, with a harmonic mean of 23.2."]}, "run_times": {"this_property": ["r²SCAN single point with band energies, 11 runs (14 atoms, 160 k-points): from 13 s (bands at 60 k-points) to 45 s (bands at 949 k-points) on 16 vCPUs (AMD EPYC), summing to 5.8 min.", "BoltzTraP2, band interpolation and Boltzmann transport, 5 runs (14 atoms): from 2 s (9 bands, 60 irreducible k-points) to 26 s (10 bands, 2,320 irreducible k-points) on 4 vCPUs, summing to 42 s.", "Together these used 95 vCPU-minutes."]}}